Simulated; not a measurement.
{"formula": "HfSnSi2O7", "space_group": "C2", "property": "point defect", "of": {"defect": "Hf on Sn's site"}, "method": {"name": "r²SCAN supercell at one k-point, searched from several starting structures in PBEsol, relaxed in VASP, given its energies by single points in our DFT code, corrected for its size, and set against HSE06's band edges", "program": "VASP 6.6.1 for the supercells' structures, with our DFT code for their energies, our DFT code for the band edges and the permittivity, and pydefect 0.10.1 for the correction", "known_error": "This sort of defect wasn't checked systematically, but donors' levels deeper than 0.1 eV were 0.4 eV from measured ones on average, and anion vacancies' 0.6 eV; formation energies were 0.5 eV off for Schottky and Frenkel pairs, nearly all in halides, and a like calculation of neutral oxygen vacancies was 0.8 eV off. All those tests but the oxygen vacancies' had VASP's energies for the supercells, and not our DFT code's. The cells weren't relaxed again in our DFT code, which would usually change the energies only slightly. A capture's relaxation and emission peak are more sensitive to that."}, "notes": ["Charges from +2 to 0 were calculated, in a supercell of 88 atoms whose images lie 10.6 Å apart. There, at one mean-value k-point, away from Γ, VASP relaxed twelve defect structures with PBEsol, and then, with r²SCAN, the best at each charge that the defect held. A relaxation stops, often at its first step in the second functional, once it is predicted to gain under 4 meV more in the first or 8 meV in the second, and that gain is counted. One that runs out of steps may have up to 50 meV left. The size correction (after Kumagai and Oba) uses a static permittivity of 11 to 68 by axis.", "Each charge's spin was chosen at a k-point that splits degenerate levels, and in PBEsol unless another came close there, so a higher one may be the true one. Only the nearest neighbours are listed, so longer bonds may be left out. HSE06 often makes so wide a gap too narrow, by a few tenths of an eV or, in the widest, by over 2 eV, so levels may lie further from one edge or both than is given, and one just inside the true gap may be missed. The edges' error also passes into the formation energies of charged states, and of those with a shallow or localised carrier.", "The remaining notes are on the crystal's structure and ground state.", "The gap in r²SCAN is typically 20 to 30% too narrow, by our tests."], "caution": "Some of these results are doubtful; see the notes after them.", "values": {"host_band_gap_eV": 4.16, "stable_charges": [2, 0], "further_charges_may_be_stable": true, "transition_levels": [{"charges": "+2/0", "above_valence_band_eV": 3.04, "below_conduction_band_eV": 1.13}], "formation_energy_with_fermi_level_at_valence_band_top_eV": {"+2": -2.08, "+1": 0.97, "0": 3.99}, "formation_energy_with_fermi_level_in_mid_gap_eV": 2.08, "growth_for_these_energies": {"favours_the_defect": "most", "chemical_potentials_from_elements_at_0_K_eV": {"Hf": -6.04, "Sn": 0.0}, "in_equilibrium_with": ["the phases into which the crystal would decompose, in its place", "solid SiO₂ from the Materials Project", "solid SnO₂ from the Materials Project", "solid HfSiO₄ from the Materials Project"]}, "capture_of_a_carrier": {"charge_before": 0, "captures": "hole", "zero_phonon_line_eV": 3.02, "relaxation_energy_eV": 1.02, "mean_phonon_energy_meV": 53, "huang_rhys_factor": null, "classical_barrier_to_nonradiative_capture_eV": null, "emission_peak_if_radiative_eV": 2.0, "emission_width_at_300_K_eV": 0.62}}, "structure": {"cell": {"a": 7.013, "b": 8.667, "c": 4.661, "beta": 100.49}, "sites": [["Hf", "2a", 0, 0, 0], ["Sn", "2a", 0, 0.3931, 0], ["Si", "4c", 0.2111, 0.6812, 0.428], ["O", "2b", 0, 0.6268, 0.5], ["O", "4c", 0.1373, 0.1926, 0.2632], ["O", "4c", 0.1808, 0.8404, 0.2381], ["O", "4c", 0.2081, 0.0447, 0.7575]], "relaxed_in": "r²SCAN", "starting_structure": "a calculated one from the Open Quantum Materials Database"}, "ground_state": {"method": "r²SCAN", "program": "our DFT code", "energy_above_hull_meV_per_atom": 97, "magnetic_order": "none"}, "notes_on_the_results": {"notes": ["Aligned by the mean electrostatic potential, HSE06's valence-band top lies 0.46 eV below r²SCAN's, and its conduction-band bottom 0.28 eV above r²SCAN's, whose gap is 3.42 eV with the supercell's settings. These values leave out spin–orbit coupling, which narrows the ground state's gap by 0.04 eV. Unless it is said below, a deep level stays put while those edges move, so its depth changes by that edge's shift.", "The formation energies and levels are from single points in our DFT code with r²SCAN, at the same k-point, on the structures that VASP relaxed: the perfect cell's and the defect's at charges of +2, +1 and 0. The elements' energies are our DFT code's too, as the chemical potentials are. The structures, the spins, the orbitals that decide which states count and the relaxation that follows a capture are VASP's. So are r²SCAN's own gap and band edges above, and the energy by which the perfect crystal traps a carrier, which therefore compares only roughly with the energies here.", "The level (+2/0) takes more than one electron at once, but there the charge +1 lies 0.02 eV higher, so near that a negative U isn't shown.", "At a charge of +2, it has 6 O at 2.04 to 2.36 Å, where Sn had 6 O at 2.24 to 2.71 Å. At a charge of 0, it has 5 O at 2.06 to 2.30 Å, where Sn had 6 O at 2.24 to 2.71 Å (of which 1 O is now 3.24 Å away), and lies 0.6 Å off the site, and one Sn atom has moved 0.9 Å towards the defect's site.", "These energies put the crystal 97 meV per atom above its competing phases of other formulas, so it is taken as level with them, which narrows the chemical potentials' range or fixes them.", "At a charge of 0 the defect can capture a hole from the valence-band top, which frees 3.02 eV. The atoms then move, by 17.4 amu^½ Å in mass-weighted distance, and give 1.02 eV to phonons, so the emission peaks at 2.00 eV. Of that relaxation, 0.40 eV is the correction for the cell's size, mostly for the ions' polarisation beyond it. The motion and its forces are only those within the cell. By the forces that set off that motion, the phonons' mean energy is 53 meV. That makes the band 0.55 eV wide at half its height in the cold, and 0.62 eV at 300 K. The classical barrier to capture and the Huang–Rhys factor are too sensitive to the small forces that were left on the initial structure to be given. Any error in HSE06's gap passes into these energies. This capture is at the level (+1/0), 3.02 eV above the valence-band top and 1.14 eV below the conduction-band bottom. That isn't among the levels above, since the state at a charge of +1 misses being stable by 0.02 eV where it comes nearest. In that state, with one unpaired electron and 84% of the atoms' spin on one Hf, it has 6 O at 2.13 to 2.48 Å, where Sn had 6 O at 2.24 to 2.71 Å (of which 1 O is now 3.23 Å away), and lies 0.4 Å off the site. Stiff modes rule the phonons' mean energy, and far softer ones the atoms' motion, so a Huang–Rhys factor made from that energy couldn't be trusted. This isn't the light of a transition within Hf's own d or f shells, which wasn't calculated. The hole is taken from its band's edge, though by this method it first traps itself in this crystal, by 1.29 eV, which would lower the zero-phonon line by as much. In our tests in GaN, this method's emission peaks were 0.15 to 0.9 eV too low.", "Where Hf has a partly filled d or f shell, its levels are less sure, since r²SCAN misplaces such a shell. No run was made at a negative charge, since the search stops where PBEsol shows no level of the defect's own for more electrons, so such a state isn't ruled out.", "O₂ is taken as no richer than at 1000 K and 1 bar, and all else is at 0 K. With the Fermi level less than 1.04 eV above the valence-band top its energy is below zero, so it would form until it had pushed the Fermi level back. No growth is in equilibrium with so unstable a crystal. Its own atoms' chemical potentials are on average 0.10 eV higher than those that are used, and one element's may be many times that, which would shift the formation energies, but not the levels."]}, "run_times": {"this_property": ["Our DFT code, r²SCAN single point (11 atoms, 75 k-points): 14 s on 4 vCPUs (Intel Xeon).", "Our DFT code, HSE06 single point (11 atoms, 36 k-points): 23 s on 16 vCPUs (AMD EPYC).", "Our DFT code, r²SCAN single point with band energies (11 atoms, 196 k-points, bands at 4 k-points): 20 s on 4 vCPUs (Intel Xeon).", "Our DFT code, r²SCAN DFPT Γ-point phonons, permittivity and Born charges with their ground state (11 atoms, 75 k-points, further k-points of its own for the field's response): 23 s on 16 vCPUs (AMD EPYC).", "pydefect, finite-size charge corrections, 11 runs: 2 to 3 s each on 4 vCPUs, summing to 31 s.", "Our DFT code, r²SCAN single point, 4 runs (88 atoms, 1 k-point): from 33 s to 62 s (spin-polarised, charged cell) on 4 vCPUs (Intel Xeon), summing to 3.3 min.", "Its runs, timed or not, include those on the perfect crystal, and any on an element, but not those behind its hull of competing phases."]}}